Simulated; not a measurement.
{"formula": "Rb2NaSrCl5", "space_group": "Cmc2_1", "property": "electric field gradients and quadrupole couplings", "method": {"name": "r²SCAN+rVV10", "program": "dft", "known_error": "In our tests on 74 crystals, 83 quadrupole couplings of various elements lay typically 10% from the measured ones, and within 25% four times in five, though small ones can be far off."}, "notes": ["The gradients are for atoms at rest. Vzz is the tensor's principal value of largest size. A coupling is the size of eQVzz/h, for the isotope's tabulated quadrupole moment Q (Stone, IAEA, INDC(NDS)-0833, 2021). A site's number counts its element's sites in the structure's order.", "The remaining notes are on the crystal's structure and ground state.", "The gap of a halide in r²SCAN+rVV10 is typically 25 to 35% too narrow, by our tests."], "values": {"sites": {"Rb1": {"Vzz_1e21_V_per_m2": 3.59, "asymmetry": 0.7, "isotope": "87Rb", "quadrupole_coupling_size_MHz": 11.6, "highest_NQR_line_MHz": 6.25}, "Rb2": {"Vzz_1e21_V_per_m2": 2.52, "asymmetry": 0.41, "isotope": "87Rb", "quadrupole_coupling_size_MHz": 8.12, "highest_NQR_line_MHz": 4.17}, "Na": {"Vzz_1e21_V_per_m2": 0.82, "asymmetry": 0.23, "isotope": "23Na", "quadrupole_coupling_size_MHz": 2.07, "highest_NQR_line_MHz": 1.04}, "Sr": {"Vzz_1e21_V_per_m2": 3.38, "asymmetry": 0.15, "isotope": "87Sr", "quadrupole_coupling_size_MHz": 24.9, "highest_NQR_line_MHz": 4.15}, "Cl1": {"Vzz_1e21_V_per_m2": 1.82, "asymmetry": 0.26, "Vzz_axis": "at 67° to its shortest bond (to Na)", "isotope": "35Cl", "quadrupole_coupling_size_MHz": 3.6, "highest_NQR_line_MHz": 1.82}, "Cl2": {"Vzz_1e21_V_per_m2": -2.51, "asymmetry": 0.78, "Vzz_axis": "at 77° to its shortest bond (to Sr)", "isotope": "35Cl", "quadrupole_coupling_size_MHz": 4.97, "highest_NQR_line_MHz": 2.72}, "Cl3": {"Vzz_1e21_V_per_m2": 1.98, "asymmetry": 0.8, "Vzz_axis": "along a", "isotope": "35Cl", "quadrupole_coupling_size_MHz": 3.91, "highest_NQR_line_MHz": 2.16}, "Cl4": {"Vzz_1e21_V_per_m2": 1.93, "asymmetry": 0.1, "Vzz_axis": "towards a neighbouring Sr", "isotope": "35Cl", "quadrupole_coupling_size_MHz": 3.8, "highest_NQR_line_MHz": 1.9}, "Cl5": {"Vzz_1e21_V_per_m2": 0.98, "asymmetry": 0.68, "Vzz_axis": "at 22° to its shortest bond (to Na)", "isotope": "35Cl", "quadrupole_coupling_size_MHz": 1.93, "highest_NQR_line_MHz": 1.04}}}, "structure": {"cell": {"a": 4.428, "b": 18.71, "c": 13.029}, "sites": [["Rb", "4a", 0, 0.1083, 0], ["Rb", "4a", 0, 0.1253, 0.3985], ["Na", "4a", 0, 0.4881, 0.2203], ["Sr", "4a", 0, 0.2128, 0.6885], ["Cl", "4a", 0, 0.063, 0.6456], ["Cl", "4a", 0, 0.2817, 0.0432], ["Cl", "4a", 0, 0.3026, 0.3312], ["Cl", "4a", 0, 0.3662, 0.695], ["Cl", "4a", 0, 0.5012, 0.4201]], "relaxed_in": "r²SCAN+rVV10", "starting_structure": "a calculated one from the Alexandria database"}, "ground_state": {"method": "r²SCAN+rVV10", "program": "dft", "energy_above_hull_meV_per_atom": 41, "magnetic_order": "none"}, "notes_on_the_results": {"notes": ["By Löwdin's projections, Cl2's p orbital along the axis of Vzz holds 1.90 electrons, and the two across it 1.86 each on average; Cl3's p orbital along the axis of Vzz holds 1.84 electrons, and the two across it 1.88 each on average; Cl4's p orbital along the axis of Vzz holds 1.87 electrons, and the two across it 1.91 each on average. These counts move charge from anions to cations, so they compare only between sites with like neighbours, and to about 0.03 electron. In our tests an imbalance of under 0.2 electron followed the gradient poorly."]}, "run_times": {"this_property": ["r²SCAN+rVV10 single point with electric field gradients (18 atoms, 80 k-points): 8 s on 16 vCPUs (AMD EPYC).", "r²SCAN+rVV10 single point (18 atoms, 80 k-points): 10 s on 16 vCPUs (AMD EPYC).", "Together these used 4.8 vCPU-minutes."]}}